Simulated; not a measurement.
{"formula": "Tl3SmBi2Se6", "space_group": "C2/m", "property": "band gap", "method": {"name": "HSE06, without phonons or spin–orbit coupling", "program": "Our DFT code (and our DFT code for the ground state's spin–orbit coupling)", "known_error": "We have no test on a narrow gap among heavy atoms with 4f electrons in the core, and in our tests on 56 compounds of Tl, Pb or Bi, HSE06 without spin–orbit coupling missed the measured gap by 0.5 eV on average, and was usually too wide."}, "notes": ["Real 4f levels can lie within the gap, and absorb light below it.", "Coordinates of k are in the reciprocal axes of the conventional cell.", "The remaining notes are on the crystal's structure and ground state.", "Sm is calculated as trivalent, with its 4f electrons held in the core, so their moment and levels are left out. Its PAW file is pslibrary's, regenerated with an added f projector that was set by agreement with VASP.", "Sm's empty 4f level may really lie below the conduction band, and narrow the gap.", "The ground state's two gaps alone don't show whether spin–orbit coupling has inverted the bands."], "caution": "Some of these results are doubtful; see the notes after them.", "structure": {"cell": {"a": 7.348, "b": 12.726, "c": 7.972, "beta": 107.9}, "sites": [["Tl", "2a", 0, 0, 0], ["Tl", "4g", 0, 0.3339, 0], ["Sm", "2d", 0, 0.5, 0.5], ["Bi", "4h", 0, 0.1665, 0.5], ["Se", "4i", 0.2399, 0, 0.7142], ["Se", "8j", 0.2377, 0.3343, 0.7157]], "relaxed_in": "r²SCAN+rVV10", "starting_structure": "a calculated one from the Alexandria database"}, "values": {"band_gap_eV": 1.22, "gap_type": "indirect", "valence_top_at": "zone-boundary point k = (0, 0, 0.5)", "conduction_bottom_at": "zone-boundary point k = (0, 1, 0)", "least_direct_gap_eV": 1.63, "least_direct_gap_at": "zone-boundary point k = (0, 1, 0)", "band_gap_with_spin_orbit_eV": null}, "ground_state": {"method": "r²SCAN+rVV10", "program": "Our DFT code, and our DFT code for spin–orbit coupling", "energy_above_hull_meV_per_atom": 3, "band_gap_eV": 0.98, "band_gap_with_spin_orbit_eV": 0.57, "magnetic_order_without_4f_moments": "none"}, "notes_on_the_results": {"notes": ["The gap with spin–orbit coupling isn't calculated in HSE06, since the build that ran it can't add the coupling with 4f electrons in the core. The change that the coupling makes in the ground state's gap can't stand in for HSE06's, since that gap is closed or may be inverted.", "Spin–orbit coupling, which is left out, may narrow this gap, or close or invert one so narrow.", "The remaining notes are on the crystal's structure and ground state.", "The earlier builds can't add it with PAW files that hold 4f electrons in the core. The two runs' gaps are 0.57 eV with the coupling and 0.98 eV without it."]}, "run_times": {"this_property": ["Our DFT code, HSE06 single point with band energies (12 atoms, 45 k-points, bands at 7 k-points): 5.3 min on 16 vCPUs (Intel Xeon)."]}}